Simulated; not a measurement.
{"formula": "CaMgGa2", "space_group": "P4/mmm", "property": "electric field gradients and quadrupole couplings", "method": {"name": "r²SCAN", "program": "dft", "known_error": "In our tests on 74 crystals, 83 quadrupole couplings of various elements lay typically 10% from the measured ones, and within 25% four times in five, though small ones can be far off."}, "notes": ["The gradients are for atoms at rest. Vzz is the tensor's principal value of largest size. A coupling is the size of eQVzz/h, for the isotope's tabulated quadrupole moment Q (Stone, IAEA, INDC(NDS)-0833, 2021)."], "caution": "Some of these results are doubtful; see the notes after them.", "values": {"sites": {"Ca": {"Vzz_1e21_V_per_m2": -1.53, "asymmetry": 0.0, "isotope": "43Ca", "quadrupole_coupling_size_MHz": 1.51, "highest_NQR_line_MHz": 0.324}, "Mg": {"Vzz_1e21_V_per_m2": -0.06, "asymmetry": 0.0, "isotope": "25Mg", "quadrupole_coupling_size_MHz": 0.307, "highest_NQR_line_MHz": 0.092}, "Ga": {"Vzz_1e21_V_per_m2": -3.47, "asymmetry": 0.0, "Vzz_axis": "along c (towards a neighbouring Ga)", "isotope": "69Ga", "quadrupole_coupling_size_MHz": 14.4, "highest_NQR_line_MHz": 7.18}}}, "structure": {"cell": {"a": 3.467, "c": 6.998}, "sites": [["Ca", "1a", 0, 0, 0], ["Mg", "1b", 0, 0, 0.5], ["Ga", "2h", 0.5, 0.5, 0.2907]], "relaxed_in": "r²SCAN", "starting_structure": "a calculated one from the Alexandria database"}, "ground_state": {"method": "r²SCAN", "program": "dft", "energy_above_hull_meV_per_atom": 100, "magnetic_order": "none"}, "notes_on_the_results": {"notes": ["By Löwdin's projections, Ga's p orbital along the axis of Vzz holds 0.89 electrons, and the two across it 0.85 each on average. These counts move charge from anions to cations, so they compare only between sites with like neighbours, and to about 0.03 electron. In our tests an imbalance of under 0.2 electron followed the gradient poorly.", "At Ca and Mg, a coarser mesh of k-points may change the gradient by up to a quarter, or by 0.04 × 10²¹ V/m² where it is small.", "The remaining notes are on the crystal's structure and ground state.", "Another structure of this formula, one from Alexandria in space group Pnma, lies 73 meV per atom below the crystal."]}, "run_times": {"this_property": ["r²SCAN single point with electric field gradients (4 atoms, 11,638 k-points): 37 s on 16 vCPUs (Intel Xeon).", "r²SCAN single point with electric field gradients (4 atoms, 4,624 k-points): 27 s on 4 vCPUs (Intel Xeon).", "r²SCAN single point (4 atoms, 2,560 k-points): 26 s on 4 vCPUs (Intel Xeon).", "Together these used 13 vCPU-minutes."]}}